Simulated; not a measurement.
{"formula": "CaBi2PtO6", "space_group": "R3", "property": "effective masses", "method": {"name": "r²SCAN without spin–orbit coupling or phonons, as the bare bands' conductivity masses, averaged over each edge's carriers at 300 K", "program": "The DFT code and BoltzTraP2 26.3.1", "known_error": "We have no test on the edges of a gap that may lie between d levels, whose masses depend strongly on the functional."}, "notes": ["A carrier's mass is the harmonic mean over directions.", "The distance to the next band is the least at one k-point, among the states within 0.1 eV of the edge.", "Spin–orbit coupling on its heavy atoms can change the masses markedly.", "Coordinates of k are in the reciprocal axes of the conventional cell.", "The remaining notes are on the crystal's structure and ground state.", "In our tests on compounds of Rh, Ir, Pd, Pt or Au with oxygen or a halogen, the gap in r²SCAN was typically 30 to 50% narrower than HSE06's, which may itself be too wide.", "With spin–orbit coupling a gap in r²SCAN is usually too narrow, so it needn't be nearer the real one than the gap without."], "structure": {"cell": {"a": 5.812, "c": 14.551}, "sites": [["Ca", "3a", 0, 0, 0], ["Bi", "3a", 0, 0, 0.2181], ["Bi", "3a", 0, 0, 0.7251], ["Pt", "3a", 0, 0, 0.5145], ["O", "9b", 0.0073, 0.412, 0.7774], ["O", "9b", 0.0473, 0.7636, 0.6014]], "relaxed_in": "r²SCAN", "starting_structure": "a calculated one from the Alexandria database"}, "values": {"electron_mass_mₑ": 0.79, "electron_masses_by_direction_mₑ": {"in the ab plane": 0.78, "along c": 0.83}, "electron_density_of_states_mass_mₑ": 1.7, "effective_density_of_conduction_states_at_300_K_per_cm3": 5.3e+19, "conduction_bottom_at": "zone-boundary point k = (0, 0.5, 1)", "distance_to_the_next_conduction_band_eV": 0.8, "hole_mass_mₑ": 2.4, "hole_masses_by_direction_mₑ": {"in the ab plane": 2.8, "along c": 1.9}, "hole_density_of_states_mass_mₑ": 2.5, "effective_density_of_valence_states_at_300_K_per_cm3": 1e+20, "valence_top_at": "zone-boundary point k = (0, 0, 1.5)", "distance_to_the_next_valence_band_eV": 0.47}, "ground_state": {"method": "r²SCAN", "program": "dft", "energy_above_hull_meV_per_atom": 60, "magnetic_order": "none"}, "run_times": {"this_property": ["r²SCAN single point with band energies (10 atoms, 4×4×4 k-mesh, bands at 60 k-points): 18 s on 4 vCPUs (AMD EPYC).", "r²SCAN single point with band energies, 4 runs (10 atoms, 4×4×4 k-mesh): from 10 s (bands at 264 k-points) to 17 s (bands at 276 k-points) on 16 vCPUs (AMD EPYC), summing to 54 s.", "BoltzTraP2, band interpolation and Boltzmann transport (10 atoms, 3 bands, 568 irreducible k-points): 7 s on 4 vCPUs (Intel Xeon).", "Together these used 16 vCPU-minutes."]}}